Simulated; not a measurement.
{"formula": "SrIn2S4", "space_group": "Fddd", "property": "relaxed structure and formation energy", "method": {"name": "r²SCAN+rVV10", "program": "dft", "known_error": "On compounds with a large volume per atom in our tests, it missed measured formation enthalpies by 0.06 eV per atom and volumes by 1.7% on average. Its competing phases and elements may have used any of our builds. Put on one zero, their energies agreed within 0.13 meV per atom in nine of ten, but about one magnetic run in fifty ended in another state."}, "notes": ["A learned potential took the relaxation's first steps, and DFT finished it. No distortion of lower symmetry was looked for, except any that an order of spins or orbitals brings, so the crystal may be unstable against one.", "The hull is built from a list of measured and predicted phases of these elements, in the same method. Most of those were relaxed by a learned potential and then loosely by DFT, which in a few left the potential's cell as it was.", "A label such as Sr1 counts that element's sites, in the structure's order.", "The formation energy is relative to fcc Sr (ferromagnetic in r²SCAN+rVV10, unlike the real metal; the moments lower that metal by about 8 meV per Sr atom), fcc In and orthorhombic S₈.", "The gap in r²SCAN+rVV10 is typically 20 to 30% too narrow, by our tests."], "structure": {"origin_choice": 2, "cell": {"a": 13.066, "b": 20.901, "c": 21.098}, "sites": [["Sr", "8a", 0.125, 0.125, 0.125], ["Sr", "8b", 0.125, 0.125, 0.625], ["Sr", "16f", 0.125, 0.3717, 0.125], ["In", "32h", 0.0911, 0, 0.9464], ["In", "32h", 0.1242, 0.2507, 0.488], ["S", "32h", -0.0011, 0.0895, 0.9997], ["S", "32h", 0.006, 0.0016, 0.1565], ["S", "32h", 0.0014, 0.0888, 0.5], ["S", "32h", 0.0182, -0.0014, 0.6628]], "relaxed_in": "r²SCAN+rVV10", "before_relaxation": {"source": "a measured one from the Crystallography Open Database", "space_group": "Fddd", "origin_choice": 2, "cell": {"a": 13.02, "b": 20.901, "c": 21.12}, "sites": [["Sr", "8a", 0.125, 0.125, 0.125], ["Sr", "8b", 0.125, 0.125, 0.625], ["Sr", "16f", 0.125, 0.3713, 0.125], ["In", "32h", 0.0908, 0.0001, 0.9463], ["In", "32h", 0.1242, 0.2508, 0.4878], ["S", "32h", 0.0034, 0.089, 0.9969], ["S", "32h", 0.0051, 0.0039, 0.1566], ["S", "32h", 0.0058, 0.0882, 0.4972], ["S", "32h", 0.0186, 0.001, 0.6633]]}}, "values": {"formation_energy_eV_per_atom": -1.296, "energy_above_hull_meV_per_atom": 0, "cohesive_energy_eV_per_atom": 4.09, "band_gap_eV": 2.64, "gap_is_direct": false, "least_direct_gap_eV": 2.67, "density_g_per_cm3": 4.11, "volume_Å3_per_atom": 25.72, "magnetic_order": "none", "dimensions_of_bonding": 3, "is_polar": false, "nearest_neighbours_Å": {"In–S": 2.42, "Sr–S": 3.08}, "neighbours": {"Sr1, Sr2 and Sr3": "8 S at 3.08 to 3.22 Å", "In1 and In2": "4 S at 2.42 to 2.51 Å [InS₄, with angles of 96 to 127°]", "S1, S2, S3 and S4": "2 In at 2.42 to 2.51 Å (83 to 106° apart) and 2 Sr at 3.08 to 3.22 Å"}, "shortest_distances_of_other_pairs_Å": {"In–In": 3.28, "Sr–In": 3.91}, "lowest_mixture_of_other_formulas": [{"formula": "In2S3", "space_group": "I4_1/amd", "share_of_atoms": 0.714, "formation_energy_eV_per_atom": -0.772, "structure_is_from": "the Materials Project"}, {"formula": "SrS", "space_group": "Fm-3m", "share_of_atoms": 0.286, "formation_energy_eV_per_atom": -2.489, "structure_is_from": "the Materials Project"}], "energy_above_that_mixture_meV_per_atom": -33}, "measured": ["Measured at an unlisted temperature: a = 13.020 Å, b = 20.901 Å and c = 21.120 Å (Eisenmann and Hofmann, Zeitschrift für Kristallographie 197, 167, 1991; COD 8104369). The relaxed volume is 0.2% larger. In the measured cell, the relaxed fractional coordinates put every atom within 0.09 Å of its measured place.", "Measured: volume 25.66 Å³/atom (diffraction)."], "notes_on_the_results": {"notes": ["Through its 8 S, each Sr shares edges with 2 Sr and 4 In, and corners with 4 Sr and 8 In. Through its 4 S, each In shares edges with 2 Sr and 1 In, and corners with 4 Sr and 2 In (In–S–In 105 to 106°).", "Another structure of this formula, one built by analogy with a form of SrAl₂S₄, in space group Cccm, lies 16 meV per atom above the crystal.", "The relaxed crystal is itself among the listed phases, one from the Materials Project, and the Materials Project or the COD lists a sample in its space group.", "No moments survive from a start with parallel spins.", "The band gap is indirect, from a point near k = (0, 0, 0.67) to Γ. At their nearest, the two edges' k-points lie 0.20 Å⁻¹ apart. The least direct gap lies at Γ. Here k is in the reciprocal axes of the conventional cell."]}, "run_times": {"relaxation_and_ground_state": ["The learned potential PET-MAD, first guess at the structure, which DFT may not use (56 atoms): 11 s on 4 vCPUs (AMD EPYC).", "r²SCAN+rVV10 single point, 2 runs (56 atoms): 25 s (3×3×3 k-mesh) and 41 s (2×2×2 k-mesh, spin-polarised) on 16 vCPUs (AMD EPYC).", "r²SCAN+rVV10 relaxation (56 atoms, 2×2×2 k-mesh, 5 steps): 40 s on 16 vCPUs (AMD EPYC).", "r²SCAN+rVV10 single point with band energies, 2 runs (56 atoms, 2×2×2 k-mesh): 32 s (bands at 11 k-points) and 45 s (bands at 36 k-points) on 16 vCPUs (AMD EPYC).", "Together these used 50 vCPU-minutes."]}}